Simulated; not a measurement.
{"formula": "Ba5Bi2O10", "space_group": "Cc", "property": "Seebeck coefficient against doping and temperature", "of": {"carriers": "electrons"}, "method": {"name": "Boltzmann equation at a constant relaxation time, on HSE06's bands with spin–orbit coupling, as our own script fitted them to its levels and r²SCAN's", "program": "The DFT code and BoltzTraP2 26.3.1", "known_error": "In our only tests with gaps over 1 eV in r²SCAN, on three oxides and TiCoSb, whose gaps reach 2.2 eV, it fell short of all 14 measured coefficients, typically by a third. Our checks add no k-points between the lines that a note describes, so a value can occasionally be off by several times what they show, above all where many bands cross near an edge, as in a supercell."}, "notes": ["Each mass is that of one parabolic band with as many electrons and the same conductivity or Seebeck coefficient.", "The values without an axis are for grains of all orientations side by side. In so low a symmetry the axes are the conductivity's principal ones, which are found anew at each doping and temperature.", "While one sign of carrier conducts, the coefficient depends on how the relaxation time changes with energy, and not on its length. The second set of values has scattering in proportion to the density of states, which in doped crystals missed measurements by more, nearly always falling short, and sometimes had the wrong sign.", "The highest power factor is sought among the dopings of 10¹⁷ to 10²¹ per cm³ that give the coefficient the carriers' own sign, and leave the Fermi level within 0.5 eV of the gap.", "Doping only moves the Fermi level in the static crystal's bands, which is crude at 10²¹ per cm³. Phonon drag and polarons are left out, and whether the crystal can be so doped or so heated isn't calculated.", "The remaining notes are on the crystal's structure and ground state.", "The gap in r²SCAN is typically 20 to 30% too narrow, by our tests."], "caution": "The crystal's structure or ground state is in some doubt; see the notes after the results.", "values": {"net_doping_per_cm3": [1e+18, 1e+19, 1e+20, 1e+21], "seebeck_coefficient_microvolt_per_K": {"300 K": [-431, -238, -83, -8], "600 K": [-522, -325, -145, -19], "900 K": [-576, -379, -190, -35]}, "seebeck_coefficient_with_scattering_by_density_of_states_microvolt_per_K": {"300 K": [-379, -189, -43, 40], "600 K": [-463, -267, -88, 47], "900 K": [-516, -318, -128, 34]}, "seebeck_coefficient_by_axis_microvolt_per_K": {"best conducting": {"300 K": [-431, -239, -80, -5], "600 K": [-519, -322, -140, -18], "900 K": [-572, -374, -185, -35]}, "second": {"300 K": [-430, -238, -84, -15], "600 K": [-524, -328, -148, -27], "900 K": [-580, -383, -195, -43]}, "third": {"300 K": [-430, -238, -84, -3], "600 K": [-523, -327, -147, -10], "900 K": [-578, -381, -192, -27]}}, "conductivity_over_relaxation_time_1e18_per_ohm_m_s": {"300 K": [0.042, 0.42, 3.7, 15], "600 K": [0.036, 0.35, 3.1, 13], "900 K": [0.028, 0.28, 2.5, 11]}, "conductivity_over_relaxation_time_by_axis_1e18_per_ohm_m_s": {"best conducting": {"300 K": [0.049, 0.48, 4.2, 16], "600 K": [0.041, 0.41, 3.6, 14], "900 K": [0.031, 0.31, 2.7, 12]}, "second": {"300 K": [0.04, 0.39, 3.4, 15], "600 K": [0.034, 0.33, 3.0, 13], "900 K": [0.027, 0.26, 2.4, 11]}, "third": {"300 K": [0.039, 0.38, 3.3, 14], "600 K": [0.033, 0.33, 2.9, 12], "900 K": [0.026, 0.25, 2.3, 9.9]}}, "fermi_level_above_the_conduction_band_bottom_eV": {"300 K": [-0.06, 0.0, 0.11, 0.37], "600 K": [-0.19, -0.07, 0.08, 0.35], "900 K": [-0.35, -0.17, 0.03, 0.31]}, "conductivity_mass_in_electron_masses": {"300 K": [0.67, 0.68, 0.77, 1.9], "600 K": [0.78, 0.79, 0.9, 2.2], "900 K": [1.0, 1.0, 1.1, 2.6]}, "seebeck_mass_in_electron_masses": {"300 K": [0.61, 0.62, 0.62, null], "600 K": [0.62, 0.62, 0.63, 0.31], "900 K": [0.63, 0.63, 0.63, 0.39]}, "highest_power_factor_over_relaxation_time_1e10_W_per_m_K2_s": {"300 K": 3.0, "600 K": 6.6, "900 K": 9.0}, "doping_at_that_power_factor_per_cm3": {"300 K": 4e+19, "600 K": 8e+19, "900 K": 1e+20}, "seebeck_coefficient_at_that_power_factor_microvolt_per_K": {"300 K": -142, "600 K": -161, "900 K": -176}, "gap_of_these_bands_eV": 2.81}, "structure": {"cell": {"a": 6.254, "b": 10.869, "c": 18.474, "beta": 88.55}, "sites": [["Ba", "4a", 0, 0.0088, 0], ["Ba", "4a", 0.0223, 0.0145, 0.7442], ["Ba", "4a", 0.0226, 0.3175, 0.8951], ["Ba", "4a", 0.0475, 0.3409, 0.3507], ["Ba", "4a", 0.505, 0.1685, 0.6235], ["Bi", "4a", 0.0241, 0.3473, 0.7042], ["Bi", "4a", 0.4951, 0.1716, 0.0416], ["O", "4a", 0.0899, 0.4811, 0.2439], ["O", "4a", 0.182, 0.2136, 0.4779], ["O", "4a", 0.2532, 0.3829, 0.6112], ["O", "4a", 0.2119, 0.2353, 0.0032], ["O", "4a", 0.2562, 0.2541, 0.7586], ["O", "4a", 0.2699, 0.1843, 0.2745], ["O", "4a", 0.3157, 0.067, 0.1256], ["O", "4a", 0.4463, 0.4184, 0.3729], ["O", "4a", 0.5182, 0.0174, 0.9781], ["O", "4a", 0.4655, 0.3077, 0.132]], "relaxed_in": "r²SCAN", "starting_structure": "a guess, made by putting other elements into another crystal's structure, and relaxing or resizing it with learned potentials"}, "ground_state": {"method": "r²SCAN", "program": "dft", "energy_above_hull_meV_per_atom": 5, "magnetic_order": "none"}, "notes_on_the_results": {"notes": ["The bands are r²SCAN's, corrected by a fit to HSE06's own levels at 34 k-points. Near the edges the fit misses a point that is left out of it by about 3 meV, on average.", "The bands have a gap of 2.81 eV, against a gap of 1.89 eV in r²SCAN with spin–orbit coupling.", "The sums count the calculated bands' states within 1.2 eV of the band edges, with BoltzTraP2's limit on the Fermi function's argument (fd._FD_XMAX) set to 60. For the second set, our script finds the mean squared velocity at each energy in bins of 0.005 meV, on up to eight randomly shifted k-meshes.", "BoltzTraP2 interpolated the bands from 605 k-points that symmetry leaves distinct, and misses further points near the edges by about 1 meV. The crystal's lattice planes lie up to 18.5 Å apart, so each k-point near a band edge was put on a line of 16 across the zone, at right angles to those planes. As a check, the sums were repeated with lines of half as many, and with a Fourier series that is smoother from one line to the next, each time with other random shifts. That changes the given tables of Seebeck coefficients and conductivities by 4% or less, with a coefficient's size taken as at least 86 μV/K and at most 500. A Seebeck mass is also null where the coefficient is under 10 μV/K in size.", "The remaining notes are on the crystal's structure and ground state.", "The crystal's relaxation moved far from the starting structure."]}, "run_times": {"this_property": ["r²SCAN+SOC single point with band energies, 5 runs (34 atoms, 16 k-points): from 34 s (bands at 4 k-points) to 2.5 min (bands at 52 k-points) on 16 vCPUs, summing to 6.3 min.", "Gaussian-process model of a hybrid's correction to the bands, 3 runs: 1 to 2 s each on 4 vCPUs (Intel Xeon), summing to 4 s.", "HSE06+SOC single point with band energies, 5 runs (34 atoms, 9 k-points, bands at 6 k-points, light settings): 4.3 to 8.8 min each on 32 vCPUs, summing to 26 min.", "r²SCAN+SOC single point with band energies, 10 runs (34 atoms, 16 k-points): from 1.9 min (bands at 55 k-points) to 14 min (bands at 56 k-points) on 16 vCPUs (Intel Xeon), summing to 60 min.", "BoltzTraP2, band interpolation and Boltzmann transport, 3 runs (34 atoms, 44 bands): from 44 s (305 irreducible k-points) to 1.8 min (605 irreducible k-points) on 4 vCPUs (Intel Xeon), summing to 3.9 min.", "Together these used 32 vCPU-hours."]}}